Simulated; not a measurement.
{"formula": "Nb12PdAl3", "space_group": "Pmmm", "property": "relaxed structure and formation energy", "method": {"name": "r²SCAN", "program": "dft", "known_error": "On alloys and other crystals with few anions or none in our tests, it missed measured formation enthalpies by 0.05 eV per atom and volumes by 1.5% on average. Its competing phases and elements may have used any of our builds. Put on one zero, their energies agreed within 0.13 meV per atom in nine of ten, but about one magnetic run in fifty ended in another state."}, "notes": ["A learned potential took the relaxation's first steps, and DFT finished it. No distortion of lower symmetry was looked for, except any that an order of spins or orbitals brings, so the crystal may be unstable against one.", "The hull is built from a list of measured and predicted phases of these elements, in the same method. Most of those were relaxed by a learned potential and then loosely by DFT, which in a few left the potential's cell as it was.", "In our tests the cohesive energies of 22 transition metals missed by 0.4 eV per atom on average, and a compound carries its elements' errors in proportion.", "The states at the Fermi level are averaged over about 0.1 eV.", "A label such as Nb1 counts that element's sites, in the structure's order.", "The formation energy is relative to bcc Nb, fcc Pd (ferromagnetic in r²SCAN, unlike the real metal; the moments lower that metal by about 10 meV per Pd atom) and fcc Al.", "Our list of phases has no other structure of this formula, so none was compared."], "values": {"formation_energy_eV_per_atom": -0.222, "energy_above_hull_meV_per_atom": 30, "cohesive_energy_eV_per_atom": 5.98, "band_gap_eV": 0.0, "states_at_fermi_level_per_eV_per_atom": 1.21, "unenhanced_sommerfeld_coefficient_mJ_per_K2_per_mol_of_atoms": 2.85, "density_g_per_cm3": 7.78, "volume_Å3_per_atom": 17.38, "magnetic_order": "none", "dimensions_of_bonding": 3, "is_polar": false, "nearest_neighbours_Å": {"Nb–Nb": 2.5, "Nb–Al": 2.86, "Nb–Pd": 2.88}, "neighbours": {"Nb1 and Nb3": "10 Nb (2 at 2.50 to 2.62 and 8 at 3.15 to 3.20 Å), 2 Pd at 2.88 Å and 2 Al at 2.92 Å", "Nb2 and Nb4": "10 Nb (2 at 2.54 to 2.67 and 8 at 3.17 to 3.19 Å) and 4 Al at 2.86 to 2.92 Å", "Nb5": "10 Nb (2 at 2.57 to 2.60 and 8 at 3.16 to 3.20 Å), 3 Al (2 at 2.90 and 1 at 2.91 Å) and 1 Pd at 2.90 Å", "Pd": "12 Nb (8 at 2.88 and 4 at 2.90 Å) [icosahedron]", "Al1 and Al2": "12 Nb at 2.86 to 2.92 Å [icosahedron]"}, "lowest_mixture_of_other_formulas": [{"formula": "Nb15Pd", "space_group": "Pm-3m", "share_of_atoms": 0.471, "formation_energy_eV_per_atom": -0.062, "structure_is_from": "our own calculations"}, {"formula": "Nb2Al", "space_group": "P4_2/mnm", "share_of_atoms": 0.463, "formation_energy_eV_per_atom": -0.349, "structure_is_from": "the Materials Project"}, {"formula": "PdAl", "space_group": "P2_13", "share_of_atoms": 0.066, "formation_energy_eV_per_atom": -0.926, "structure_is_from": "the Materials Project"}], "energy_above_that_mixture_meV_per_atom": 30}, "structure": {"cell": {"a": 5.163, "b": 5.192, "c": 10.375}, "sites": [["Nb", "2m", 0, 0.2523, 0], ["Nb", "2n", 0, 0.2449, 0.5], ["Nb", "2s", 0.5, 0, 0.1203], ["Nb", "2s", 0.5, 0, 0.3713], ["Nb", "4x", 0.2484, 0.5, 0.2495], ["Pd", "1f", 0.5, 0.5, 0], ["Al", "1h", 0.5, 0.5, 0.5], ["Al", "2q", 0, 0, 0.2516]], "relaxed_in": "r²SCAN", "before_relaxation": {"source": "a calculated one from the Alexandria database", "space_group": "Pmmm", "cell": {"a": 5.2, "b": 5.217, "c": 10.414}, "sites": [["Nb", "2m", 0, 0.2516, 0], ["Nb", "2n", 0, 0.2473, 0.5], ["Nb", "2s", 0.5, 0, 0.1221], ["Nb", "2s", 0.5, 0, 0.3715], ["Nb", "4x", 0.2489, 0.5, 0.2499], ["Pd", "1f", 0.5, 0.5, 0], ["Al", "1h", 0.5, 0.5, 0.5], ["Al", "2q", 0, 0, 0.2521]]}}, "notes_on_the_results": {"notes": ["No lower state came from starting with parallel or opposed spins."]}, "run_times": {"relaxation_and_ground_state": ["The learned potential PET-MAD, first guess at the structure, which DFT may not use (16 atoms): 14 s on 4 vCPUs (Intel Xeon).", "r²SCAN single point, 2 runs (16 atoms): 21 s (144 k-points, light settings) and 26 s (36 k-points, spin-polarised) on 4 vCPUs (Intel Xeon).", "r²SCAN single point, 21 runs (16 atoms): from 7 s to 73 s (both of those: 144 k-points, spin-polarised, light settings) on 16 vCPUs, summing to 6.2 min.", "r²SCAN relaxation (16 atoms, 144 k-points, 7 steps): 32 s on 16 vCPUs (Intel Xeon).", "r²SCAN single point with band energies (16 atoms, 180 k-points, bands at 170 k-points): 24 s on 16 vCPUs (Intel Xeon).", "Together these used 2.0 vCPU-hours."]}}